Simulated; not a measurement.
{"material": "amorphous Si₀.₆Ca₀.₄O₁.₁₆N₀.₂₉ on SiGe", "family": "amorphous insulators on silicon, germanium and other cubic channels", "design": {"channel": "SiGe", "host": "Si", "guest": "Ca", "share": 0.4, "nitrogen": 0.2}, "what": "one periodic stack of amorphous Si₀.₆Ca₀.₄O₁.₁₆N₀.₂₉ and SiGe(001), with two interfaces", "formula": "Ca22Ge44N18O77Si77", "method": "A stack is periodic, with two abrupt interfaces on SiGe(001), and has no native oxide, interlayer, hydrogen or fixed charge. The insulator has just enough extra anions to take the electrons of the faces' cut bonds. The channel is an unstrained, ordered cell of eight atoms, and not a random alloy. The insulator was melted and quenched between the faces by the learned potential PET-MAD, with every mass set to 25 u, under restraints that keep the channel whole, its back bonds free of anions, the anions apart and the film unpolarised. Then r²SCAN relaxed it for up to about eight steps at one k-point, with the channel's inner planes held, and lined up the two sides by the potentials at their atoms. The insulator's edges are medians over 6 cells of the glass alone, which PET-MAD quenched and r²SCAN relaxed. They are from PBE0 with 1/ε∞ of exact exchange, in one snapshot of PET-MAD's zero-point and 300 K vibrations. The channel's edges are HSE06's at r²SCAN's lattice, with the valence edge raised as spin–orbit coupling raises r²SCAN's. The code is our DFT code, but for the channel's lattice and spin–orbit shift and the glass's ε∞, which are VASP's.", "check_against_measurements": {"summary": "This method failed its check, against internal photoemission from one group on 12 channels and photoemission from seven groups on silicon. Between channels, a change in the insulator's conduction edge over the channel's valence edge was 0.68 eV off (root mean square), where 0.5 was allowed and predicting no change gives 0.70. A change of insulator was 0.69 eV off for electrons, against 0.64, and 0.87 for holes, against 0.92. Without silica, both were about twice as far off as predicting no change. Against internal photoemission, the conduction edges of insulators other than silica lay 0.5 eV too low on silicon, on average, and 0.5 eV too high on germanium. Barriers for holes were 0.7 eV too high on average, and Al₂O₃'s and HfO₂'s on silicon 0.9 to 2.3 eV too high. Nine of the alloy channels weren't compared, SiGe among them. The channel's gap, which the barrier for electrons subtracts, is unchecked, as are the density, the permittivity and the bonds.", "properties": {}}, "caveats": ["The potential feels no long-range field, and it sets where the ions near the interface end up, and so the interface's dipole. Melting eight pairs again in r²SCAN moved their mean barriers by up to 0.7 eV, and the standard errors leave that out.", "A stack has a gap if r²SCAN gives it over 0.3 eV at its one k-point. The others are averaged in, and the mean is unsound if they are the majority.", "By our own rule, a cell is partly crystallised if its cations' strongest Bragg peak is over half a perfect crystal's. Glassy ones have 0.15 to 0.4 of it, and some lie between.", "The hybrid's gaps of these glasses can miss those of real films by about 2 eV either way. Silica's is 9.9 eV against a measured 8.9 (Afanas'ev and Stesmans, 2000)."], "this_stack": {"electron_barrier_ev": null, "hole_barrier_ev": null, "r2scan_gap_at_one_k_point_ev": 0.101}, "mean_of_all_stacks": {"electron_barrier_ev": null, "hole_barrier_ev": null, "percent_with_a_gap": 30.0}, "partly_crystallised": false, "strongest_bragg_peak_of_the_cations": 0.156, "mean_atom_of_the_channel_faces": {"bonds_to_insulator_anions": 1.938, "bonds_to_insulator_cations": 0.062, "bonds_along_the_face": 0.0, "share_with_under_four_bonds": 0.125}, "largest_force_left_ev_angstrom": 0.438, "quench_ps": 14.1, "structure_from_learned_potential": {"lattice_angstrom": [[11.106, 0.0, 0.0], [0.0, 11.106, 0.0], [0.0, 0.0, 32.821]], "sites_fractional": [["Si", 0.0281, 0.0021, 0.4191], ["Ge", 0.3167, 0.3123, 0.4228], ["Si", 0.0315, 0.5079, 0.4286], ["Ge", 0.2241, 0.7302, 0.4227], ["Si", 0.5235, 0.0306, 0.4291], ["Ge", 0.7315, 0.2296, 0.4124], ["Si", 0.5188, 0.5104, 0.4201], ["Ge", 0.7369, 0.7281, 0.4275], ["Si", 0.1385, 0.3836, 0.383], ["Ge", 0.3915, 0.1342, 0.3837], ["Si", 0.1248, 0.8689, 0.3768], ["Ge", 0.3853, 0.6322, 0.3823], ["Si", 0.6246, 0.3822, 0.3766], ["Ge", 0.8901, 0.1194, 0.3793], ["Si", 0.6196, 0.8769, 0.3869], ["Ge", 0.8863, 0.6181, 0.3858], ["Si", 0.0118, 0.2557, 0.3397], ["Ge", 0.2543, 0.0051, 0.3398], ["Si", 0.9986, 0.7455, 0.3385], ["Ge", 0.2535, 0.5084, 0.3386], ["Si", 0.5065, 0.2506, 0.3371], ["Ge", 0.746, 0.9971, 0.3403], ["Si", 0.5056, 0.7574, 0.3398], ["Ge", 0.756, 0.5062, 0.3385], ["Si", 0.1223, 0.125, 0.2961], ["Ge", 0.3778, 0.375, 0.2961], ["Si", 0.1223, 0.625, 0.2961], ["Ge", 0.3778, 0.875, 0.2961], ["Si", 0.6223, 0.125, 0.2961], ["Ge", 0.8778, 0.375, 0.2961], ["Si", 0.6223, 0.625, 0.2961], ["Ge", 0.8778, 0.875, 0.2961], ["Si", 0.0027, 0.0, 0.2538], ["Ge", 0.2472, 0.25, 0.2538], ["Si", 0.0027, 0.5, 0.2538], ["Ge", 0.2472, 0.75, 0.2538], ["Si", 0.5027, 0.0, 0.2538], ["Ge", 0.7472, 0.25, 0.2538], ["Si", 0.5027, 0.5, 0.2538], ["Ge", 0.7472, 0.75, 0.2538], ["Si", 0.1223, 0.375, 0.2115], ["Ge", 0.3778, 0.125, 0.2115], ["Si", 0.1223, 0.875, 0.2115], ["Ge", 0.3778, 0.625, 0.2115], ["Si", 0.6223, 0.375, 0.2115], ["Ge", 0.8778, 0.125, 0.2115], ["Si", 0.6223, 0.875, 0.2115], ["Ge", 0.8778, 0.625, 0.2115], ["Si", 0.0027, 0.25, 0.1692], ["Ge", 0.2472, 0.0, 0.1692], ["Si", 0.0027, 0.75, 0.1692], ["Ge", 0.2472, 0.5, 0.1692], ["Si", 0.5027, 0.25, 0.1692], ["Ge", 0.7472, 0.0, 0.1692], ["Si", 0.5027, 0.75, 0.1692], ["Ge", 0.7472, 0.5, 0.1692], ["Si", 0.1223, 0.125, 0.1269], ["Ge", 0.3778, 0.375, 0.1269], ["Si", 0.1223, 0.625, 0.1269], ["Ge", 0.3778, 0.875, 0.1269], ["Si", 0.6223, 0.125, 0.1269], ["Ge", 0.8778, 0.375, 0.1269], ["Si", 0.6223, 0.625, 0.1269], ["Ge", 0.8778, 0.875, 0.1269], ["Si", 0.0056, 0.0014, 0.0843], ["Ge", 0.2496, 0.2402, 0.0834], ["Si", 0.0009, 0.5032, 0.0834], ["Ge", 0.2401, 0.7526, 0.0833], ["Si", 0.5079, 0.0001, 0.085], ["Ge", 0.7504, 0.243, 0.0823], ["Si", 0.5077, 0.4967, 0.0867], ["Ge", 0.751, 0.743, 0.0837], ["Si", 0.1154, 0.3653, 0.0434], ["Ge", 0.3991, 0.1313, 0.0408], ["Si", 0.1157, 0.878, 0.0379], ["Ge", 0.3861, 0.6255, 0.0481], ["Si", 0.6191, 0.375, 0.0421], ["Ge", 0.9021, 0.1371, 0.0402], ["Si", 0.63, 0.8768, 0.0435], ["Ge", 0.8926, 0.6395, 0.0369], ["Si", 0.9864, 0.3423, 0.9836], ["Ge", 0.2849, 0.9837, 0.002], ["Si", 0.984, 0.794, 0.9802], ["Ge", 0.2693, 0.4817, 0.011], ["Si", 0.4913, 0.2804, 0.993], ["Ge", 0.8007, 0.9648, 0.0069], ["Si", 0.4858, 0.7654, 0.0051], ["Ge", 0.7594, 0.4889, 0.0014], ["N", 0.5394, 0.2294, 0.9476], ["O", 0.7007, 0.7473, 0.5646], ["Ca", 0.256, 0.2405, 0.9397], ["Si", 0.8797, 0.8872, 0.4919], ["Ca", 0.4027, 0.9898, 0.6147], ["O", 0.8134, 0.2486, 0.4783], ["O", 0.031, 0.7252, 0.6313], ["Ca", 0.0739, 0.0626, 0.5563], ["O", 0.9663, 0.1453, 0.7097], ["Ca", 0.329, 0.5878, 0.6206], ["Si", 0.1417, 0.5509, 0.9585], ["O", 0.4491, 0.2203, 0.8027], ["Si", 0.4109, 0.735, 0.5505], ["O", 0.1268, 0.6115, 0.4453], ["Si", 0.4232, 0.257, 0.7564], ["O", 0.8843, 0.2975, 0.8822], ["O", 0.7113, 0.7045, 0.8195], ["O", 0.1006, 0.8712, 0.8749], ["O", 0.4153, 0.6126, 0.7446], ["Ca", 0.7232, 0.3654, 0.7546], ["O", 0.7208, 0.4853, 0.649], ["Ca", 0.5535, 0.3625, 0.63], ["Si", 0.1662, 0.1585, 0.4773], ["Si", 0.0948, 0.4069, 0.6302], ["O", 0.8763, 0.7316, 0.9504], ["O", 0.702, 0.5284, 0.9518], ["Ca", 0.5071, 0.3063, 0.8687], ["O", 0.8427, 0.353, 0.9879], ["Si", 0.719, 0.136, 0.4908], ["O", 0.6461, 0.1375, 0.5318], ["N", 0.9459, 0.3645, 0.6258], ["N", 0.0276, 0.0907, 0.883], ["N", 0.4978, 0.5309, 0.9045], ["Si", 0.0016, 0.9517, 0.9006], ["O", 0.8974, 0.687, 0.87], ["O", 0.5077, 0.7251, 0.514], ["O", 0.9012, 0.3688, 0.5409], ["Si", 0.8197, 0.3833, 0.6561], ["O", 0.7579, 0.1557, 0.7459], ["N", 0.2759, 0.0295, 0.9476], ["O", 0.4247, 0.4235, 0.4464], ["Ca", 0.0856, 0.7191, 0.8325], ["O", 0.7722, 0.4887, 0.8523], ["Ca", 0.2552, 0.4409, 0.5353], ["O", 0.2136, 0.7067, 0.6885], ["O", 0.1928, 0.2945, 0.6433], ["N", 0.052, 0.2098, 0.5047], ["Si", 0.6864, 0.9075, 0.6797], ["O", 0.3263, 0.4374, 0.8573], ["O", 0.5045, 0.3808, 0.745], ["Ca", 0.2909, 0.8178, 0.7391], ["O", 0.4259, 0.1925, 0.638], ["O", 0.0646, 0.4715, 0.7529], ["Si", 0.7591, 0.0064, 0.8669], ["N", 0.1018, 0.5027, 0.6724], ["O", 0.2879, 0.2803, 0.7401], ["Si", 0.8229, 0.7636, 0.9068], ["Si", 0.3888, 0.0268, 0.913], ["Ca", 0.6094, 0.9057, 0.5175], ["N", 0.0997, 0.5061, 0.8338], ["O", 0.471, 0.9191, 0.7526], ["N", 0.6746, 0.7207, 0.8996], ["O", 0.5383, 0.6953, 0.9658], ["O", 0.5229, 0.9944, 0.928], ["Si", 0.9991, 0.4672, 0.7992], ["Si", 0.0058, 0.2306, 0.898], ["O", 0.9801, 0.9225, 0.4572], ["O", 0.9755, 0.4254, 0.4667], ["Ca", 0.7159, 0.0993, 0.5959], ["O", 0.9757, 0.6541, 0.7073], ["N", 0.2161, 0.5109, 0.9146], ["Ca", 0.5798, 0.7445, 0.763], ["O", 0.3125, 0.686, 0.8778], ["Si", 0.82, 0.6148, 0.8355], ["Si", 0.6281, 0.7759, 0.8546], ["Si", 0.3222, 0.9262, 0.4928], ["N", 0.4677, 0.7443, 0.5997], ["Ca", 0.262, 0.48, 0.7233], ["Ca", 0.6733, 0.6205, 0.5128], ["Si", 0.178, 0.4365, 0.8689], ["O", 0.2519, 0.1306, 0.5892], ["O", 0.79, 0.007, 0.4921], ["N", 0.6323, 0.1329, 0.4462], ["Ca", 0.1761, 0.1523, 0.6998], ["N", 0.8515, 0.9105, 0.8933], ["O", 0.2648, 0.821, 0.466], ["Si", 0.3597, 0.7938, 0.848], ["O", 0.4506, 0.9763, 0.4711], ["Ca", 0.6202, 0.0949, 0.7941], ["Si", 0.4546, 0.0113, 0.7144], ["Si", 0.8766, 0.2961, 0.5839], ["Si", 0.5052, 0.5172, 0.7217], ["O", 0.7643, 0.2579, 0.6761], ["Ca", 0.9336, 0.1417, 0.7834], ["O", 0.1022, 0.6927, 0.9635], ["O", 0.9102, 0.1547, 0.5813], ["N", 0.0898, 0.9327, 0.7686], ["O", 0.6452, 0.92, 0.8492], ["O", 0.9446, 0.8851, 0.5362], ["Si", 0.811, 0.3466, 0.8421], ["O", 0.4956, 0.7548, 0.8346], ["N", 0.7846, 0.7711, 0.479], ["O", 0.8747, 0.4349, 0.7035], ["O", 0.6848, 0.2889, 0.8272], ["O", 0.912, 0.5951, 0.7971], ["O", 0.3636, 0.1439, 0.8844], ["O", 0.1312, 0.3001, 0.88], ["N", 0.7082, 0.8107, 0.6408], ["Si", 0.6112, 0.8035, 0.6002], ["O", 0.5867, 0.9467, 0.5858], ["O", 0.717, 0.0578, 0.9704], ["Ca", 0.2081, 0.0472, 0.8474], ["O", 0.1477, 0.4748, 0.5919], ["O", 0.4902, 0.1474, 0.73], ["Si", 0.0861, 0.6669, 0.6704], ["N", 0.9063, 0.3482, 0.8008], ["O", 0.367, 0.3647, 0.5895], ["O", 0.267, 0.2657, 0.4732], ["N", 0.1309, 0.0283, 0.7746], ["O", 0.8085, 0.059, 0.8252], ["O", 0.777, 0.0267, 0.6742], ["O", 0.6415, 0.5608, 0.7308], ["O", 0.7363, 0.3051, 0.5986], ["O", 0.1288, 0.1048, 0.4325], ["Si", 0.3115, 0.2453, 0.6125], ["O", 0.318, 0.9981, 0.6972], ["Si", 0.6212, 0.104, 0.9383], ["Ca", 0.2271, 0.8215, 0.9318], ["O", 0.0206, 0.4709, 0.9603], ["Si", 0.9974, 0.5072, 0.7106], ["O", 0.3521, 0.8769, 0.5391], ["O", 0.0322, 0.9074, 0.9479], ["O", 0.0291, 0.2448, 0.9477], ["O", 0.6917, 0.1118, 0.8933], ["O", 0.2708, 0.808, 0.8103], ["Si", 0.8228, 0.1422, 0.7015], ["Ca", 0.8842, 0.7792, 0.5907], ["O", 0.3584, 0.9125, 0.8781], ["O", 0.6239, 0.5916, 0.4438], ["O", 0.3653, 0.362, 0.9841], ["O", 0.229, 0.0398, 0.5005], ["Ca", 0.7645, 0.6549, 0.6857], ["O", 0.3149, 0.6264, 0.5513], ["O", 0.7093, 0.835, 0.7215], ["Si", 0.9429, 0.3098, 0.497], ["Si", 0.357, 0.546, 0.8923], ["Si", 0.5992, 0.6104, 0.931], ["O", 0.5486, 0.9709, 0.6778], ["O", 0.447, 0.4912, 0.6769], ["O", 0.3704, 0.8429, 0.9876]]}, "structure_after_r2scan": {"lattice_angstrom": [[11.106, 0.0, 0.0], [0.0, 11.106, 0.0], [0.0, 0.0, 32.821]], "sites_fractional": [["Si", 0.0217, 0.9981, 0.4194], ["Ge", 0.3104, 0.3086, 0.4222], ["Si", 0.0275, 0.5052, 0.4282], ["Ge", 0.2185, 0.7281, 0.4222], ["Si", 0.5178, 0.0294, 0.4293], ["Ge", 0.72, 0.2242, 0.41], ["Si", 0.5132, 0.5078, 0.4186], ["Ge", 0.7301, 0.7256, 0.4274], ["Si", 0.1354, 0.3819, 0.3827], ["Ge", 0.3877, 0.133, 0.3834], ["Si", 0.1204, 0.8668, 0.3766], ["Ge", 0.3804, 0.6331, 0.382], ["Si", 0.6208, 0.3793, 0.3754], ["Ge", 0.8854, 0.1195, 0.3806], ["Si", 0.6156, 0.8756, 0.3872], ["Ge", 0.8809, 0.6166, 0.3863], ["Si", 0.0088, 0.2528, 0.3399], ["Ge", 0.2519, 0.0026, 0.3397], ["Si", 0.9954, 0.7431, 0.3381], ["Ge", 0.2513, 0.5069, 0.3383], ["Si", 0.5032, 0.2486, 0.3363], ["Ge", 0.7437, 0.9963, 0.3405], ["Si", 0.5029, 0.7568, 0.3395], ["Ge", 0.7544, 0.5035, 0.338], ["Si", 0.1223, 0.125, 0.2961], ["Ge", 0.3778, 0.375, 0.2961], ["Si", 0.1223, 0.625, 0.2961], ["Ge", 0.3778, 0.875, 0.2961], ["Si", 0.6223, 0.125, 0.2961], ["Ge", 0.8778, 0.375, 0.2961], ["Si", 0.6223, 0.625, 0.2961], ["Ge", 0.8778, 0.875, 0.2961], ["Si", 0.0027, 0.0, 0.2538], ["Ge", 0.2472, 0.25, 0.2538], ["Si", 0.0027, 0.5, 0.2538], ["Ge", 0.2472, 0.75, 0.2538], ["Si", 0.5027, 0.0, 0.2538], ["Ge", 0.7472, 0.25, 0.2538], ["Si", 0.5027, 0.5, 0.2538], ["Ge", 0.7472, 0.75, 0.2538], ["Si", 0.1223, 0.375, 0.2115], ["Ge", 0.3778, 0.125, 0.2115], ["Si", 0.1223, 0.875, 0.2115], ["Ge", 0.3778, 0.625, 0.2115], ["Si", 0.6223, 0.375, 0.2115], ["Ge", 0.8778, 0.125, 0.2115], ["Si", 0.6223, 0.875, 0.2115], ["Ge", 0.8778, 0.625, 0.2115], ["Si", 0.0027, 0.25, 0.1692], ["Ge", 0.2472, 0.0, 0.1692], ["Si", 0.0027, 0.75, 0.1692], ["Ge", 0.2472, 0.5, 0.1692], ["Si", 0.5027, 0.25, 0.1692], ["Ge", 0.7472, 0.0, 0.1692], ["Si", 0.5027, 0.75, 0.1692], ["Ge", 0.7472, 0.5, 0.1692], ["Si", 0.1223, 0.125, 0.1269], ["Ge", 0.3778, 0.375, 0.1269], ["Si", 0.1223, 0.625, 0.1269], ["Ge", 0.3778, 0.875, 0.1269], ["Si", 0.6223, 0.125, 0.1269], ["Ge", 0.8778, 0.375, 0.1269], ["Si", 0.6223, 0.625, 0.1269], ["Ge", 0.8778, 0.875, 0.1269], ["Si", 0.0009, 0.0056, 0.0843], ["Ge", 0.2456, 0.2436, 0.0836], ["Si", 0.9972, 0.5066, 0.083], ["Ge", 0.2369, 0.7553, 0.0834], ["Si", 0.5053, 0.0018, 0.085], ["Ge", 0.7472, 0.245, 0.0819], ["Si", 0.5038, 0.5, 0.0871], ["Ge", 0.7471, 0.7459, 0.0836], ["Si", 0.1128, 0.3691, 0.0432], ["Ge", 0.3939, 0.1345, 0.0413], ["Si", 0.1084, 0.8797, 0.0379], ["Ge", 0.3824, 0.628, 0.048], ["Si", 0.6129, 0.3776, 0.0424], ["Ge", 0.8972, 0.1394, 0.0388], ["Si", 0.6254, 0.8785, 0.0429], ["Ge", 0.8866, 0.6432, 0.0359], ["Si", 0.9786, 0.3456, 0.9853], ["Ge", 0.2757, 0.9877, 0.0037], ["Si", 0.9704, 0.8005, 0.9823], ["Ge", 0.2638, 0.4873, 0.0103], ["Si", 0.4831, 0.2844, 0.9941], ["Ge", 0.794, 0.9676, 0.0067], ["Si", 0.4777, 0.7699, 0.0053], ["Ge", 0.7509, 0.4938, 0.0022], ["N", 0.5348, 0.233, 0.9494], ["O", 0.6937, 0.745, 0.5643], ["Ca", 0.2406, 0.2461, 0.94], ["Si", 0.8721, 0.8837, 0.4914], ["Ca", 0.389, 0.9887, 0.6164], ["O", 0.8101, 0.245, 0.48], ["O", 0.0336, 0.7315, 0.6306], ["Ca", 0.0634, 0.0581, 0.5561], ["O", 0.9527, 0.1455, 0.708], ["Ca", 0.3198, 0.58, 0.6191], ["Si", 0.1316, 0.5571, 0.9589], ["O", 0.4389, 0.2226, 0.8022], ["Si", 0.4038, 0.7305, 0.5498], ["O", 0.1236, 0.608, 0.4452], ["Si", 0.4137, 0.2512, 0.7552], ["O", 0.8691, 0.2999, 0.8835], ["O", 0.692, 0.7029, 0.8187], ["O", 0.0893, 0.877, 0.8766], ["O", 0.4057, 0.5845, 0.7488], ["Ca", 0.719, 0.3657, 0.7556], ["O", 0.7071, 0.4817, 0.6477], ["Ca", 0.5386, 0.36, 0.6315], ["Si", 0.1613, 0.1553, 0.4775], ["Si", 0.0845, 0.4054, 0.6299], ["O", 0.8689, 0.7361, 0.9493], ["O", 0.6923, 0.5344, 0.9527], ["Ca", 0.4959, 0.3101, 0.8699], ["O", 0.8345, 0.3585, 0.9889], ["Si", 0.715, 0.1333, 0.4903], ["O", 0.6428, 0.1307, 0.5317], ["N", 0.9365, 0.3606, 0.6249], ["N", 0.0194, 0.0969, 0.884], ["N", 0.4875, 0.533, 0.9047], ["Si", 0.9904, 0.9584, 0.9021], ["O", 0.8823, 0.6952, 0.8678], ["O", 0.501, 0.7217, 0.5133], ["O", 0.8964, 0.3665, 0.5407], ["Si", 0.8043, 0.376, 0.6531], ["O", 0.7474, 0.1574, 0.7462], ["N", 0.2648, 0.0367, 0.9495], ["O", 0.4185, 0.4192, 0.4442], ["Ca", 0.0634, 0.7414, 0.8284], ["O", 0.7628, 0.4915, 0.8528], ["Ca", 0.2416, 0.439, 0.5348], ["O", 0.191, 0.7063, 0.6958], ["O", 0.1824, 0.2935, 0.6424], ["N", 0.0481, 0.2073, 0.5051], ["Si", 0.6707, 0.9028, 0.68], ["O", 0.3134, 0.4456, 0.8569], ["O", 0.5081, 0.3606, 0.74], ["Ca", 0.2339, 0.855, 0.7421], ["O", 0.4169, 0.1917, 0.6356], ["O", 0.046, 0.4749, 0.7517], ["Si", 0.7473, 0.0106, 0.8674], ["N", 0.0888, 0.5032, 0.6714], ["O", 0.2807, 0.2861, 0.7392], ["Si", 0.812, 0.7691, 0.9065], ["Si", 0.3768, 0.0346, 0.9148], ["Ca", 0.604, 0.9036, 0.5174], ["N", 0.0887, 0.5198, 0.8321], ["O", 0.4347, 0.9016, 0.7471], ["N", 0.6633, 0.7243, 0.8995], ["O", 0.5254, 0.7003, 0.9651], ["O", 0.5102, 0.9993, 0.9298], ["Si", 0.9856, 0.473, 0.7991], ["Si", 0.9939, 0.2371, 0.8982], ["O", 0.9763, 0.9164, 0.4576], ["O", 0.9728, 0.4232, 0.4669], ["Ca", 0.7019, 0.0978, 0.597], ["O", 0.9527, 0.6498, 0.7035], ["N", 0.2036, 0.5159, 0.9145], ["Ca", 0.5463, 0.7364, 0.7628], ["O", 0.3048, 0.6931, 0.8804], ["Si", 0.8044, 0.618, 0.8347], ["Si", 0.6152, 0.7786, 0.8544], ["Si", 0.316, 0.923, 0.4926], ["N", 0.461, 0.7365, 0.5988], ["Ca", 0.2449, 0.4887, 0.7267], ["Ca", 0.6664, 0.6175, 0.5125], ["Si", 0.1643, 0.4471, 0.8679], ["O", 0.2398, 0.13, 0.5881], ["O", 0.7831, 0.0027, 0.4894], ["N", 0.6256, 0.132, 0.4465], ["Ca", 0.1615, 0.1533, 0.7037], ["N", 0.8407, 0.9167, 0.8936], ["O", 0.2576, 0.8185, 0.4658], ["Si", 0.3465, 0.8017, 0.8504], ["O", 0.4439, 0.9743, 0.4711], ["Ca", 0.6138, 0.1065, 0.7963], ["Si", 0.4338, 0.0013, 0.7113], ["Si", 0.8702, 0.2921, 0.5831], ["Si", 0.4955, 0.5015, 0.7219], ["O", 0.7496, 0.2511, 0.674], ["Ca", 0.9311, 0.1312, 0.7841], ["O", 0.0914, 0.698, 0.9636], ["O", 0.8984, 0.1498, 0.5802], ["N", 0.0579, 0.9381, 0.7795], ["O", 0.6368, 0.9217, 0.8486], ["O", 0.9332, 0.8833, 0.5364], ["Si", 0.8012, 0.3489, 0.8424], ["O", 0.4809, 0.7623, 0.8352], ["N", 0.778, 0.7667, 0.479], ["O", 0.8614, 0.4271, 0.7011], ["O", 0.6735, 0.295, 0.8268], ["O", 0.8935, 0.5969, 0.7955], ["O", 0.3516, 0.1519, 0.886], ["O", 0.114, 0.3115, 0.8788], ["N", 0.6986, 0.8093, 0.6403], ["Si", 0.6023, 0.8005, 0.5998], ["O", 0.5754, 0.9428, 0.5852], ["O", 0.7157, 0.054, 0.9671], ["Ca", 0.1941, 0.0465, 0.8473], ["O", 0.1364, 0.4736, 0.5912], ["O", 0.4699, 0.1319, 0.7309], ["Si", 0.0734, 0.6675, 0.6711], ["N", 0.8983, 0.3496, 0.8018], ["O", 0.3539, 0.3648, 0.5887], ["O", 0.2626, 0.2614, 0.4726], ["N", 0.1194, 0.0244, 0.7669], ["O", 0.7961, 0.0678, 0.8263], ["O", 0.7631, 0.0206, 0.6763], ["O", 0.6294, 0.553, 0.7308], ["O", 0.7308, 0.3052, 0.5989], ["O", 0.1224, 0.1002, 0.4331], ["Si", 0.2994, 0.2441, 0.6116], ["O", 0.303, 0.001, 0.689], ["Si", 0.612, 0.1059, 0.9389], ["Ca", 0.2138, 0.83, 0.9338], ["O", 0.0114, 0.4763, 0.9626], ["Si", 0.9806, 0.5038, 0.7086], ["O", 0.3442, 0.8716, 0.5386], ["O", 0.02, 0.9142, 0.9492], ["O", 0.0194, 0.2517, 0.9478], ["O", 0.674, 0.1151, 0.8924], ["O", 0.2572, 0.822, 0.8133], ["Si", 0.8091, 0.1403, 0.7018], ["Ca", 0.8773, 0.775, 0.5912], ["O", 0.3463, 0.9205, 0.8801], ["O", 0.6177, 0.5882, 0.4433], ["O", 0.3578, 0.3655, 0.9838], ["O", 0.2234, 0.0366, 0.5006], ["Ca", 0.7438, 0.6491, 0.6862], ["O", 0.3075, 0.6218, 0.5503], ["O", 0.6822, 0.8263, 0.7212], ["Si", 0.9383, 0.3067, 0.4969], ["Si", 0.3457, 0.551, 0.8929], ["Si", 0.5889, 0.6142, 0.9312], ["O", 0.5341, 0.9672, 0.6758], ["O", 0.4366, 0.4892, 0.6763], ["O", 0.3624, 0.8487, 0.9889]]}, "definitions": "The barrier for holes is the channel's valence edge less the insulator's, and that for electrons is the insulator's conduction edge less the channel's. By our own rule, the glass's valence edge passes over one filled level for every 20 anions, which in oxides usually puts it 0.2 to 0.7 eV under the highest, and with nitrogen can put it further. Its conduction edge passes over up to as many empty levels that are spread over fewer than ten atoms.", "notes_on_the_results": {"why_null": "Most of this design's stacks have no gap, so charge can cross their interfaces and pin the line-up. The mean barriers are left null, as are those of each stack with no gap."}, "run_times": ["r²SCAN and HSE06 on the channel's crystal in our DFT code (8 atoms): 40 s on 16 vCPUs (AMD EPYC).", "melt, quench and vibrations of the glass with PET-MAD, 6 runs (118 atoms): 1,782 to 1,885 s each on 4 vCPUs (AMD EPYC).", "r²SCAN relaxation of the glass in our DFT code, 6 runs (118 atoms): 143 to 249 s each on 16 vCPUs (AMD EPYC, Intel Xeon).", "levels of the glass in our DFT code, once with HSE06 and twice with dielectric-dependent PBE0, 6 runs (118 atoms): 214 to 504 s each on 16 vCPUs (AMD EPYC, Intel Xeon).", "melt and quench of the insulator on the channel with PET-MAD, 10 runs (238 atoms): 566 to 3,839 s each on 16 vCPUs (AMD EPYC, Intel Xeon).", "r²SCAN relaxation of the stack in our DFT code, 10 runs (238 atoms): 177 to 350 s each on 16 vCPUs (AMD EPYC, Intel Xeon)."]}